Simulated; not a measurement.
{"film": "TiN", "face": "TiN(100)", "precursor": "TiCl4", "co_reactants": ["H2", "NH3"], "about": "A calculated cycle of thermal atomic layer deposition (ALD), in growth on one face of the film itself, so it says nothing of nucleation on another material. Its values are calculated, and use a measurement only where they say so. The precursor and the process may never have been tried, and volatility wasn't calculated. * marks an adsorbed species, (g) a gas and (s) a solid. Formulas show which atoms are joined, and no multiple bonds.", "caveat": "In rev-vdW-DF2's tests of this slab with Cl, CO and an adatom, a finer k-mesh than the energies' moved an energy of adsorption by up to 0.03 eV (1.4%), a wider cell (where the site was the same) by 0.010 eV (0.5%), and more held layers by 0.12 eV (6.2%), where the percentages are of those energies' mean size. Its low work function can bring the program's warning of density in the vacuum, but 7.5 Å more vacuum moved the energies of NH₃, NH₂ and Br by under 0.001 eV (0.1% of their binding). Vibrations are taken on a rigid slab, so by the reduced mass the stretch of a bond to one of its N, other than H's, can be a quarter or more too low.", "series": ["Thermal ALD on TiN(100) with H2 and then NH3, in which the metal's precursor changes", "Thermal ALD on TiN(100) from TiCl4, in which the co-reactant changes", "Thermal ALD from TiCl4 and H2 and then NH3, in which the film or its face changes"], "conditions": "TiCl4 at 10 Pa for 2 s, then H2 at 100 Pa for 10 s, then NH3 at 100 Pa for 10 s, each followed by 5 s in vacuum.", "method": {"slab": "The slab was cut from the crystal at rev-vdW-DF2's lattice (a = 4.230 Å), and is 6.4 Å thick, with its lowest 50% of atoms held and N and Ti outermost. In rev-vdW-DF2 it had the lowest surface energy of 6 endings with the film's own formula, of 6 low-index faces that aren't polar, each in its smallest cell.", "dft": "Plane-wave PAW DFT in our DFT code. Each adsorbed fragment and each step was calculated alone on a slab about 11 to 14 Å wide. Learned potentials proposed poses and paths, and rev-vdW-DF2 gave the structures and the adsorbates' harmonic vibrations. r²SCAN+rVV10, optB88-vdW and RPBE are single points on those. optB88-vdW is close kin to rev-vdW-DF2, so their agreement shows little. RPBE has no dispersion, and can leave a molecule unbound on those structures, which acts as a false barrier to its landing, so its kinetics means little for bulky precursors.", "network": "The steps were listed by rule: the loss of each ligand, the scissions of small fragments, chosen transfers of H and of ligands, and the ways to volatile products. A step outside that list may be faster. A metal complex or silane that any of our cycles doses is taken only in the pose in which it lands, even where a step makes it on the face. Some have a form that is lower by 0.2 to about 2 eV, so such a step can be far too slow. On a nitride the metal can also take one NH3, or a fragment of it, which may have fewer H as ligands leave. It keeps that while its other ligands leave in one assumed order. The metal and its N then join a nitride as at a kink, bare or with one adsorbed O, or in the further run with one halogen, and nitrides can grow in every run. No N bridges two adsorbed metal atoms, and the slab's own N can be bonded to, but leaves only by way of the solid. An amine or a hydrazine gives the metal N only by breaking on the face. For crowding, species with only N, H and the metal count as a co-reactant's, whichever reactant brought their N.", "rates": "Harmonic transition-state theory, on the adsorbates' own modes less a saddle's lowest, with those under 50 cm⁻¹ raised to that, and ideal gases with their full entropy. There's no tunnelling, and equivalent paths count once. Diffusion and a molecule's landing in its adsorbed state are assumed to have no barrier. An atom joins or leaves a solid, with no barrier, as a bare adatom. On a flat face a lone one usually lies well above the solid, so the last ligand may leave more easily at a real step or island. A metal atom can also do so with one of the face's O, as at a kink, and in a further run with one halogen. Either can give etching, which may or may not be real. Where DFT's layers of a compound film's own elements, or of Al or Zn, gather into islands, atoms also pass straight between those and the solids, which can speed etching as well as growth, though a step's values are a lone adatom's. Other atoms first have to leave theirs.", "simulation": "Our own mean-field rate equations, with 15 sites a nm² and nothing fitted to measurements, ran from the clean face for up to 100 cycles. Residues can go on building up for thousands, so even a growth that isn't marked as still changing may later fall, or stop. By-products never return, one with a metal, Si or B but no C or H leaves no faster than its vapour pressure in that functional allows (where it isn't also a reactant, and the calculated solids and 100 Pa of O2 can make it up; RPBE's is often many powers of ten above the others', and can give false etching), and the face keeps its structure. In a cycle, residues stay on top and block the face, and a solid that their chemical potentials favour is only noted. The precursor was also run by itself, on the steps that all its cycles on this face share, and once more with its metal's carbides, nitrides, oxides and phosphides free to grow and one atomic layer of the film within reach. Any carbon of its own can also become graphite, with no barrier, in a third such run, and in no other. In those three its own O, and its N except on a nitride, are crowded as its other fragments are. No other solid has a surface of its own, so the model can miss the growth of an oxide that ends a real window. The cycles ended sooner only where they repeated exactly, or were very slow to integrate. Any others are marked as still changing if their deposit varied by over 5% plus 0.005 atoms a nm² in the last 30, unless they swing. A swing's mean can depend on the time steps. The metal and each calculated compound of the film's two elements can grow, with no barrier to nucleation or to mixing, though a bare metal atom reaches a compound only through its pure solid, and one atomic layer of the earlier film can react in each cycle, or in the whole of a reactant's run by itself. Many windows rest on that depth. Bare foreign adatoms that are under 1e-20 a site name no solid, unless the face also holds islands of them, or bare carbon chains.", "crowding": "A fragment's binding weakens as in DFT's layers of it, or of one with the same two or more atoms other than H, and steeply beyond the densest, which a small cell can make too sharp for a large ligand. Any other, and NH3, is raised by the layer's spreading pressure times its van der Waals footprint, and if it's volatile by at most its binding. Any attraction in DFT's layers is left out, unless single atoms gather into islands. A gas with a calculated vapour pressure counts as volatile above 1e-4 Pa, a sharp switch that can itself start or stop the growth. Only this cycle's own layers lend their curves, so another cycle on this face may crowd the same fragment differently. A molecule that may lie on top of the layer takes almost no room, so one that evaporates slowly can pile up past a layer. A metal complex's saddle is raised as its reactants are, and any other by the mean of its two sides. There are no hydrogen bonds between unlike species, so NH3 and H2O are hindered too much. In 5678 of our rev-vdW-DF2 calculations of a fragment or a saddle in a layer of another, made after this rule was chosen, the mean rise was 0.52 eV, and 0.80 eV by this rule, whose mean error was 0.50 eV (77% of the rises' mean size). 40% of those layers were of O, CO, Cl or F, and 75% on pure metals. A full layer can jam, since a step's products need their whole size in it, which can give a false lack of growth. Growth can be very sensitive to those sizes: making one residue 7% smaller cut one cycle's a hundredfold, and giving fragments that differ only in H their own sizes, in place of one, moved some onsets by over 200 K, in several functionals alike. The model also assumes that H crowds only H, that bare metal atoms crowd only each other, that a co-reactant's own O, N, halogen, Si, B, Al or Zn species crowd only each other (but for O beside a halide or oxide precursor), and that all the rest crowd each other. In DFT's layers those groups do crowd each other. The assumption stands in for a real layer's defects and for reactions on top of it, so the groups' amounts can add up to more than a real face holds. One further run has a single group."}, "checks_against_measurements": ["This model missed our pass mark against published processes (70% of each outcome right, and temperatures within 50 K, better than guessing their median and 75% in order). So did an earlier version, whose cases guided its changes. It ran at its own doses, on flat faces, and is fitted to no case, but wasn't built blind to any. Growth counted, self-limited or not, at any temperature that the paper tried, unless one foreign solid stayed favoured. The figures are rev-vdW-DF2's. Its new cases are too few for a pass. Of 6 processes that grew the metal, it grew it in 3, but all of those are just old cases with one more dose. In 6 that grew an oxide or a nitride, it grew no metal, but nothing else either. For 7 precursors, its temperatures of decomposition were a mean 219 K from the published ones (42% of the absolute temperature; +162 K with its sign), or 120 K (23%; +40 K) if their carbon can become graphite, against 85 K for guessing their median. Many of the published ones are only upper bounds, and one is disputed. On the old cases, which are no test of the changes, it grew the metal in 19 of the 24 that did (RPBE in 4, and rev-vdW-DF2 in 2 if every adsorbate crowds every other), and wrongly in 3 of the 11 that didn't. It was off by 78 K (16%; +58 K) in 18 lowest reported temperatures of growth, against 47 K for guessing, and by 267 K (50%; +255 K) in 8 of decomposition, or 126 K (24%; +37 K) with graphite, against 86 K. Temperatures outside 50 to 650 °C count as those ends, and without graphite 9 of the 15 precursors didn't decompose below 650 °C. Most of the processes that grew the metal burn the ligands of Ru, Rh or Ir, and none confirms the model's growth from a chloride, or of a silicide or an aluminide.", "The model also missed our pass mark on published processes for Co, Cu, Ni, Pt, W and four nitrides, with no silicide or aluminide among them. They were listed beforehand, but the model was then changed after runs on closely related cycles, and a few weren't calculated. In rev-vdW-DF2 it grew the metal in 13 of 15 that did (7 if every adsorbate crowds every other, and 4 in RPBE), though two of those were only a Cu precursor's own decomposition. The count stayed at 13 until more of nitrogen's steps were added, which made it 14, but that came after these results had been seen, so the gain is no test. It grew the metal in just 2 of 12 more that had been set aside as poorer tests. It grew a conducting nitride in 2 of 10 that did, and only from 450 °C. Of 28 that gave an oxide, another nitride or nothing, it wrongly grew the conductor in 11 (4 with that crowding), and nothing in 14. With O₂ or O₃ as the only co-reactant, all 12 processes of Co, Cu, Ni and W really gave oxides, but it gave the metal in 7. It was off by a mean 122 K (23% of the absolute temperature; +89 K with its sign) in 11 lowest reported temperatures of growth, most of all on the nitrides, against 79 K for guessing their median. In 11 temperatures of decomposition, many only bounds and none on Cu or Ni, it was off by 264 K (51%; +264 K), or 135 K (26%; +84 K) with graphite, against 66 K. Those figures count as 650 °C the 2 that didn't grow below that, and the 7 that didn't decompose (1 with graphite).", "Against the tabulated enthalpies of 26 whole reactions of 12 precursors (halides, carbonyls and RuO₄), for each molecule of precursor, the mean absolute error was 1.57 eV (47% of the mean size) in rev-vdW-DF2, 1.59 (47%) in r²SCAN+rVV10, 1.94 (57%) in optB88-vdW and 1.76 (52%) in RPBE. Every one was too far uphill in every method, so the methods' spread doesn't show this error. VASP repeated three of them in all but RPBE, and was a further 0.05 to 0.36 eV uphill (2% to 13% of the error). In rev-vdW-DF2, 93 differences between them of over 0.3 eV (5.1 on average) were 15% off, and 95% had the right sign. So rev-vdW-DF2 missed our pass mark (0.5 eV and 15%). For 3 that burn two precursors' ligands, the mean absolute error was 5.53 eV (8.9% of the mean size) in rev-vdW-DF2, 4.46 (7.1%) in r²SCAN+rVV10, 5.67 (9.1%) in optB88-vdW and 4.88 (7.8%) in RPBE. So rev-vdW-DF2 missed our pass mark (the same).", "Against 15 barriers of small molecules on Ru, Rh, Ir and NiAl, derived from measurements (three are those of functionals that match molecular beams, one of them RPBE), the mean absolute error was 0.41 eV (46% of the mean size) in rev-vdW-DF2, 0.50 (55%) in r²SCAN+rVV10, 0.35 (39%) in optB88-vdW and 0.16 (18%) in RPBE. On average rev-vdW-DF2 put the 7 from the gas 0.56 eV (77%) too low, the 5 splittings on the surface 0.29 eV (31%) too low and the 3 recombinations 0.28 eV (22%) too high. In rev-vdW-DF2, 29 differences between them of over 0.2 eV (0.87 on average) were 58% off, and 86% had the right sign. So rev-vdW-DF2 missed our pass mark (0.2 eV and 25%, with differences under 50% off and 85% right in sign). RPBE met it. Trends between faces are barely tested. No measured case had a halogen, a precursor or a large ligand, or was on Mo or a silicide.", "Against 9 binding energies of H, O and small molecules on Ru, Rh and Ir, derived from measurements, the mean absolute error was 0.33 eV (29% of the mean size) in rev-vdW-DF2, 0.49 (43%) in r²SCAN+rVV10, 0.33 (29%) in optB88-vdW and 0.29 (25%) in RPBE. In rev-vdW-DF2, all of them were too strong. RPBE's error is mostly that of NH₃ and two alkanes, which it binds too weakly or not at all. In rev-vdW-DF2, 7 differences between them of over 0.2 eV (0.61 on average) were 25% off, and 100% had the right sign. So rev-vdW-DF2 missed our pass mark (0.2 eV and 25%, with differences under 50% off and 85% right in sign). Trends between faces are barely tested. No measured case had a halogen, a precursor or a large ligand, or was on Mo or a compound."], "this_network": {"fragments": 55, "steps": {"with a saddle": 99, "with no saddle on their lowest proposed path": 3, "with an estimated top": 15, "dropped, since a fragment of theirs falls apart by itself": 2, "left out for want of a value": 2}, "layers": 7, "left_out": ["TiNCl3* + H* → TiNCl2* + HCl*", "Ti(NH2)Cl* + H* → Ti(NH2)* + HCl*"]}, "how_steps_are_given": "Each functional's list is the reaction energy and the barrier (electronic, in eV), and log10 of the rate constant per second at 200, 300 and 400 °C. All are for the bare face, and count from reactants that lie apart, so crowding changes them. A rate is the constant times each reactant's coverage, and a landing's is for one site at its dose's pressure. The bonds and the prefactor are rev-vdW-DF2's, and the prefactor goes with the electronic barrier at 300 °C. The lists of fastest steps rank only scissions, chosen transfers and desorption, and not additions or most other reverse steps, which may be faster.", "cycle": {"simulation": "rev-vdW-DF2's at 450 °C", "outcome": "self-limited growth", "its last cycle's balance for each Ti atom, to two figures, without traces but with side reactions, which an endless supply of gas can make huge": "7.8 TiCl4(g) + 3.4 H2(g) + 1.4 NH3(g) → TiN(s) + 6.8 TiCl3(g) + 0.13 N2(g) + 11 HCl(g)", "route": "One closed route along that cycle's net flows, for one unit of TiN. Others run beside it, so its net reaction needn't be the balance.", "net": {"reaction": "TiCl4(g) + 1/2 H2(g) + NH3(g) → TiN(s) + 4 HCl(g)", "electronic energy, and free energy at 200, 300 and 400 °C with each gas at 1 bar, in eV": {"rev-vdW-DF2": [1.82, 0.72, 0.55, 0.38], "r²SCAN+rVV10": [1.97, 0.87, 0.7, 0.52], "optB88-vdW": [1.97, 0.87, 0.7, 0.52], "RPBE": [2.44, 1.33, 1.16, 0.99]}, "agreement": "The functionals agree on the sign at 300 °C, where they differ by up to 0.61 eV, or 78% of its mean size."}, "doses": [{"dose": "TiCl4", "sum": "TiCl4(g) → TiCl4*", "steps": [{"step": "TiCl4(g) → TiCl4*", "rev-vdW-DF2": [-3.84, 0.0, 3.8, 3.7, 3.7], "r²SCAN+rVV10": [-4.39, 0.0, 3.8, 3.7, 3.7], "optB88-vdW": [-4.0, 0.0, 3.8, 3.7, 3.7], "RPBE": [-2.08, 0.0, 3.8, 3.7, 3.7]}]}, {"dose": "H2", "sum": "1/3 TiNCl3* + 1/2 H2(g) → 1/3 TiN(s) + HCl(g)", "steps": [{"step": "TiNCl3* → TiNCl2* + Cl*", "times": "1/3", "rev-vdW-DF2": [0.31, 0.66, 5.9, 7.1, 8.0], "r²SCAN+rVV10": [0.33, 0.72, 5.3, 6.6, 7.5], "optB88-vdW": [0.3, 0.65, 6.0, 7.2, 8.1], "RPBE": [0.06, 0.59, 6.6, 7.7, 8.5], "bonds_at_the_saddle": "Ti–Cl 3.78 Å", "log10_prefactor": 12.9}, {"step": "TiNCl2* → TiNCl* + Cl*", "times": "1/3", "rev-vdW-DF2": [1.22, 1.48, -2.8, -0.1, 1.9], "r²SCAN+rVV10": [1.09, 1.57, -3.8, -0.9, 1.1], "optB88-vdW": [1.17, 1.46, -2.6, 0.1, 2.0], "RPBE": [1.03, 1.44, -2.4, 0.3, 2.1], "bonds_at_the_saddle": "Ti–Cl 3.98 Å", "log10_prefactor": 12.9}, {"step": "TiNCl* → TiN* + Cl*", "times": "1/3", "rev-vdW-DF2": [1.05, 1.18, -0.2, 2.0, 3.5], "r²SCAN+rVV10": [1.22, 1.37, -2.2, 0.3, 2.1], "optB88-vdW": [1.04, 1.17, -0.1, 2.1, 3.6], "RPBE": [1.05, 1.24, -0.9, 1.4, 3.1], "bonds_at_the_saddle": "Ti–Cl 3.76 Å", "log10_prefactor": 12.4}, {"step": "H2(g) → H2*", "times": "1/2", "rev-vdW-DF2": [-0.12, 0.0, 5.6, 5.6, 5.6], "r²SCAN+rVV10": [-0.17, 0.0, 5.8, 5.7, 5.7], "optB88-vdW": [-0.13, 0.0, 5.7, 5.7, 5.7], "RPBE": [0.07, 0.07, 3.5, 3.9, 4.2]}, {"step": "H2* → 2 H*", "times": "1/2", "rev-vdW-DF2": [0.61, 0.89, 2.6, 4.2, 5.2], "r²SCAN+rVV10": [0.36, 0.85, 3.1, 4.5, 5.5], "optB88-vdW": [0.51, 0.94, 2.0, 3.7, 4.8], "RPBE": [0.54, 0.94, 2.1, 3.7, 4.8], "bonds_at_the_saddle": "H–H 1.19 Å", "log10_prefactor": 11.9}, {"step": "TiN* → TiN(s), as at a kink, with no saddle by assumption", "times": "1/3", "reaction_energy_eV": {"rev-vdW-DF2": -4.02, "r²SCAN+rVV10": -4.18, "optB88-vdW": -3.94, "RPBE": -3.71}}, {"step": "Cl* + H* → HCl(g)", "note": "No minimum was found for HCl*, whose pieces stand for it.", "rev-vdW-DF2": [1.44, 1.44, -0.1, 2.5, 4.3], "r²SCAN+rVV10": [1.84, 1.84, -4.4, -1.0, 1.3], "optB88-vdW": [1.62, 1.62, -2.1, 0.9, 3.0], "RPBE": [1.11, 1.11, 3.4, 5.4, 6.8], "log10_prefactor": 15.2}]}, {"dose": "NH3", "sum": "TiCl4* + NH3(g) → 2/3 TiN(s) + 1/3 TiNCl3* + 3 HCl(g)", "steps": [{"step": "TiCl4* → TiCl3* + Cl*", "rev-vdW-DF2": [0.96, 1.23, 0.3, 2.6, 4.2], "r²SCAN+rVV10": [0.88, 1.3, -0.5, 1.9, 3.6], "optB88-vdW": [0.92, 1.2, 0.5, 2.8, 4.3], "RPBE": [0.67, 1.13, 1.3, 3.4, 4.9], "bonds_at_the_saddle": "Ti–Cl 3.87 Å", "log10_prefactor": 13.4}, {"step": "NH3(g) → NH3*", "rev-vdW-DF2": [-0.86, 0.0, 5.3, 5.2, 5.2], "r²SCAN+rVV10": [-0.93, 0.0, 5.3, 5.2, 5.2], "optB88-vdW": [-0.89, 0.0, 5.3, 5.2, 5.2], "RPBE": [-0.37, 0.0, 5.3, 5.2, 5.2]}, {"step": "NH3* → NH2* + H*", "rev-vdW-DF2": [0.78, 1.06, 2.4, 4.1, 5.2], "r²SCAN+rVV10": [0.55, 1.03, 2.7, 4.3, 5.4], "optB88-vdW": [0.64, 1.08, 2.1, 3.8, 5.0], "RPBE": [0.67, 1.1, 1.9, 3.7, 4.9], "bonds_at_the_saddle": "N–H 1.51 Å", "log10_prefactor": 13.3}, {"step": "TiCl3* + NH2* → Ti(NH2)Cl3*", "rev-vdW-DF2": [-1.68, 0.1, 10.9, 11.1, 11.2], "r²SCAN+rVV10": [-1.65, 0.23, 9.5, 10.0, 10.3], "optB88-vdW": [-1.64, 0.11, 10.8, 11.0, 11.2], "RPBE": [-1.4, 0.26, 9.2, 9.7, 10.1], "bonds_at_the_saddle": "Ti–N 4.20 Å", "log10_prefactor": 12.0}, {"step": "Ti(NH2)Cl3* → Ti(NH)Cl3* + H*", "rev-vdW-DF2": [0.87, 1.38, -0.3, 2.0, 3.6], "r²SCAN+rVV10": [0.72, 1.43, -0.8, 1.6, 3.3], "optB88-vdW": [0.77, 1.44, -1.0, 1.4, 3.1], "RPBE": [0.81, 1.47, -1.3, 1.2, 2.9], "bonds_at_the_saddle": "N–H 1.41 Å", "log10_prefactor": 14.1}, {"step": "Ti(NH)Cl3* → TiNCl3* + H*", "rev-vdW-DF2": [1.02, 1.54, -2.7, -0.1, 1.8], "r²SCAN+rVV10": [0.87, 1.57, -3.1, -0.4, 1.5], "optB88-vdW": [0.92, 1.61, -3.5, -0.7, 1.3], "RPBE": [0.95, 1.63, -3.7, -0.9, 1.1], "bonds_at_the_saddle": "N–H 1.39 Å", "log10_prefactor": 13.5}, {"step": "TiNCl3* → TiNCl2* + Cl*", "times": "2/3", "values": "as above"}, {"step": "TiNCl2* → TiNCl* + Cl*", "times": "2/3", "values": "as above"}, {"step": "TiNCl* → TiN* + Cl*", "times": "2/3", "values": "as above"}, {"step": "TiN* → TiN(s), as at a kink, with no saddle by assumption", "times": "2/3", "values": "as above"}, {"step": "Cl* + H* → HCl(g)", "times": "3", "values": "as above"}]}]}, "competing_reactions": {"fastest_steps_of_each_reactant_and_ligand": {"TiCl4*": [{"step": "TiCl4* → TiCl3* + Cl*", "values": "as above"}, {"step": "TiCl4* + H* → TiCl3* + Cl* + H*", "note": "Its top is the highest of several saddles. No minimum was found for HCl*, whose pieces stand for it.", "rev-vdW-DF2": [0.96, 2.03, -8.0, -4.2, -1.5], "r²SCAN+rVV10": [0.88, 2.29, -10.8, -6.4, -3.4], "optB88-vdW": [0.92, 2.12, -9.0, -5.0, -2.2], "RPBE": [0.67, 1.82, -5.7, -2.3, 0.2], "bonds_at_the_saddle": "Ti–Cl 3.81 Å, Cl–H 1.33 Å", "log10_prefactor": 13.7}, {"step": "TiCl4* → TiCl4(g)", "rev-vdW-DF2": [3.84, 3.84, -21.9, -15.0, -10.1], "r²SCAN+rVV10": [4.39, 4.39, -27.7, -19.8, -14.2], "optB88-vdW": [4.0, 4.0, -23.6, -16.4, -11.3], "RPBE": [2.08, 2.08, -3.1, 0.5, 3.1], "log10_prefactor": 18.8}], "H2*": [{"step": "H2* → H2(g)", "rev-vdW-DF2": [0.12, 0.12, 13.0, 13.1, 13.1], "r²SCAN+rVV10": [0.17, 0.17, 12.6, 12.7, 12.8], "optB88-vdW": [0.13, 0.13, 13.0, 13.1, 13.1], "RPBE": [-0.07, 0.0, 13.0, 13.1, 13.1], "log10_prefactor": 14.1}, {"step": "H2* → 2 H*", "values": "as above"}, {"step": "H2* + Cl* → Cl* + 2 H*", "note": "No minimum was found for HCl*, whose pieces stand for it.", "rev-vdW-DF2": [0.61, 1.78, -5.9, -2.7, -0.4], "r²SCAN+rVV10": [0.36, 1.87, -6.8, -3.5, -1.1], "optB88-vdW": [0.51, 1.81, -6.3, -3.0, -0.7], "RPBE": [0.54, 1.78, -5.9, -2.7, -0.4], "bonds_at_the_saddle": "H–H 3.76 Å, H–Cl 1.30 Å", "log10_prefactor": 13.0}], "NH3*": [{"step": "NH3* + NH* → 2 NH2*", "rev-vdW-DF2": [-0.42, 0.0, 13.0, 13.1, 13.1], "r²SCAN+rVV10": [-0.51, 0.0, 13.0, 13.1, 13.1], "optB88-vdW": [-0.43, 0.0, 13.0, 13.1, 13.1], "RPBE": [-0.42, 0.04, 12.9, 12.7, 12.5], "bonds_at_the_saddle": "N–H 1.29 Å, N–H 1.34 Å", "log10_prefactor": 13.1}, {"step": "NH3* + N* → NH2* + NH*", "rev-vdW-DF2": [-0.68, 0.15, 11.6, 11.6, 11.6], "r²SCAN+rVV10": [-0.97, 0.11, 12.0, 12.0, 11.9], "optB88-vdW": [-0.91, 0.16, 11.4, 11.5, 11.5], "RPBE": [-1.06, 0.24, 10.6, 10.8, 11.0], "bonds_at_the_saddle": "N–H 1.23 Å, N–H 1.40 Å", "log10_prefactor": 12.9}, {"step": "NH3* → NH3(g)", "rev-vdW-DF2": [0.86, 0.86, 7.0, 8.4, 9.3], "r²SCAN+rVV10": [0.93, 0.93, 6.2, 7.7, 8.8], "optB88-vdW": [0.89, 0.89, 6.7, 8.1, 9.1], "RPBE": [0.37, 0.37, 12.2, 12.7, 13.0], "log10_prefactor": 15.9}, {"step": "NH3* → NH2* + H*", "values": "as above"}]}, "the_precursor_alone": {"about": "One dose and purge of the precursor on the clean face at 400 °C, in rev-vdW-DF2's simulation.", "gases_given_off_less_taken_up_per_nm2": {"TiCl4(g)": -2.4, "TiCl3(g)": 0.038}, "left_on_each_nm2": {"TiCl4*": 2.4}, "one_of_its_routes": "TiCl4(g) → TiCl4*", "steps": [{"step": "TiCl4(g) → TiCl4*", "values": "as above"}]}, "by_thermodynamics": {"about": "Each reactant's most favourable overall reaction by itself or with the film, whatever its rate, among the calculated solids and this network's gases, by rev-vdW-DF2's free energy at 300 °C.", "TiCl4": "none", "H2": "none", "NH3": {"reaction": "NH3(g) → 3/2 H2(g) + 1/2 N2(g)", "electronic energy, and free energy at 200, 300 and 400 °C with each gas at 1 bar, in eV": {"rev-vdW-DF2": [0.84, -0.01, -0.12, -0.24], "r²SCAN+rVV10": [0.99, 0.14, 0.03, -0.09], "optB88-vdW": [0.77, -0.08, -0.19, -0.31], "RPBE": [0.8, -0.05, -0.16, -0.28]}, "agreement": "The functionals disagree on the sign at 300 °C, where they differ by up to 0.22 eV, or 176% of its mean size."}}, "decomposition_in_the_gas": {"method": "Single points in Gaussian bases in our DFT code, on PBE0-D3(BJ) structures, for the single steps that a search with the learned potential OrbMol-v2 found likeliest. Saddles have transition-state theory's rates, and bonds that break without one a ceiling, from rejoining at every collision. The rates are for 10 Pa of the vapour in 100 Pa of N2, and are forward ones alone, so less is lost where the products rejoin. Surfaces, chains and routes of several steps aren't counted, and can be far faster. Against 5 measured rates of silanes' and aluminium alkyls' eliminations at high pressure, the rates were off by a mean factor of 18.1 in ωB97M-V, 19.8 in PBE0-D3(BJ) and 86.0 in r²SCAN-D4. As free-energy barriers, in ωB97M-V, 8 differences between them of over 0.2 eV (0.68 on average) were 29% off, and 100% had the right sign. So ωB97M-V missed our pass mark (tenfold, with differences under 50% off and 85% right in sign). No transition metal's rate was checked, nor the slowing at low pressure. These rates aren't in the simulation.", "TiCl4": {"fastest_at_400_°C": "TiCl4 → TiCl3 + Cl", "log10 of a ceiling on the calculated channels' forward rate per second at 200, 300 and 400 °C": {"ωB97M-V": [-22.1, -15.8, -11.4], "PBE0-D3(BJ)": [-23.9, -17.2, -12.6], "r²SCAN-D4": [-27.6, -20.2, -15.1], "ωB97M(2)": [-24.8, -17.9, -13.2], "CCSD(T)": [-24.4, -17.6, -13.0]}}, "H2": {"fastest_at_400_°C": "H2 → 2 H", "log10 of a ceiling on the calculated channels' forward rate per second at 200, 300 and 400 °C": {"ωB97M-V": [-39.8, -31.6, -25.8], "PBE0-D3(BJ)": [-38.0, -30.1, -24.5], "r²SCAN-D4": [-39.4, -31.3, -25.6], "ωB97M(2)": [-39.8, -31.6, -25.8], "CCSD(T)": [-40.2, -31.9, -26.1]}}, "NH3": {"fastest_at_400_°C": "NH3 → NH2 + H", "log10 of a ceiling on the calculated channels' forward rate per second at 200, 300 and 400 °C": {"ωB97M-V": [-38.2, -29.6, -23.6], "PBE0-D3(BJ)": [-36.8, -28.6, -22.7], "r²SCAN-D4": [-36.3, -28.1, -22.3], "ωB97M(2)": [-38.4, -29.8, -23.8], "CCSD(T)": [-37.9, -29.4, -23.5]}}}}, "simulated_growth": {"about": "Simulated every 25 °C. Growth is the metal's atoms a nm² in the last cycle, and counts from 0.15. It's unlimited, as in chemical vapour deposition, if it's over 30 or if a dose of the precursor by itself still deposits over a quarter as much after 200 to 1,900 s of it, on the shared steps, which lack any traps or routes that this cycle's add. That deposit may then still be changing, by tenfold or more. What one reactant deposits otherwise is named at about that share, and etching is a net loss of the metal. Such rates assume an endless supply of gas. Self-limited growth needn't be saturated, since the cycle may clear the residues that stop a reactant by itself. A window is where growth is self-limited, the metal's share of the deposit is within 9 at.% of the film's, the precursor doesn't go on depositing with its residues, and no foreign solid is named. One is named only if it's favoured at the end of every dose (in unlimited growth, of the precursor's), among the elements and the incomplete set of compounds, nearly all binary, that were calculated. The face also has to hold over one atom a nm² of each of its foreign elements, even if only in whole ligands, so a solid may be favoured within a window too. Of several, the one that gains most for each of its atoms is named, though another may be more stable. All four functionals put every checked deposition from a halide, a carbonyl or RuO4 too far uphill, by about half of its enthalpy's mean size, so a lack of growth, or etching, may be false even where they agree.", "doubt": "On a nitride the model has only some of the states through which a real cycle may run, and the metal has to lose its halogens and organic ligands before it joins the film. That can decide the outcome, so a lack of growth may be false. Whether the film grows up to 400 °C in rev-vdW-DF2 is reversed if a metal atom can join or leave the film with one halogen, as at a kink.", "rev-vdW-DF2": {"outcomes": {"50 to 425 °C": "no growth of TiN", "450 to 600 °C": "self-limited growth", "625 to 650 °C": "no growth of TiN"}, "°C": [100, 150, 200, 250, 300, 350, 400], "Ti in a cycle": [0, 0, 0, 0, 0, 0, 0], "N in a cycle": [0, 0, 0, 0, 0, 0, 0], "Ti from the precursor alone": [0, 0, 0, 0, 0, 0, 0], "at_400_°C_where_the_cycles_give_no_growth": {"left_on_each_nm2": {"TiNCl3*": 1.2, "Ti(NH)Cl3*": 0.85, "TiNCl2*": 0.45, "TiCl4*": 0.063}, "most_limiting_step": "TiNCl* → TiN* + Cl*, in the dose and purge of NH3. Its barrier on the bare face is 1.18 eV. Made ten times faster both ways, it raises the growth a few cycles later from 0.0012 to 0.011, the most of 28 tried that pile up no residue. Over the last 20 of 200 more cycles the mean growth is 0.011 with that haste, and 0.0012 without."}}, "r²SCAN+rVV10": {"outcomes": {"50 to 500 °C": "no growth of TiN", "525 to 600 °C": "self-limited growth", "625 to 650 °C": "no growth of TiN"}, "°C": [100, 150, 200, 250, 300, 350, 400], "Ti in a cycle": [0, 0, 0, 0, 0, 0, 0], "N in a cycle": [0, 0, 0, 0, 0, 0, 0], "Ti from the precursor alone": [0, 0, 0, 0, 0, 0, 0], "at_400_°C_where_the_cycles_give_no_growth": {"left_on_each_nm2": {"TiNCl3*": 2.4, "TiNCl2*": 0.15}, "most_limiting_step": "TiNCl* → TiN* + Cl*, in the dose and purge of H2. Its barrier on the bare face is 1.37 eV. Made ten times faster both ways, it raises the growth a few cycles later from 0.00033 to 0.003, the most of 28 tried that pile up no residue. Over the last 20 of 200 more cycles the mean growth is 0.003 with that haste, and 0.00033 without."}}, "optB88-vdW": {"outcomes": {"50 to 450 °C": "no growth of TiN", "475 to 600 °C": "self-limited growth", "625 to 650 °C": "no growth of TiN"}, "°C": [100, 150, 200, 250, 300, 350, 400], "Ti in a cycle": [0, 0, 0, 0, 0, 0, 0], "N in a cycle": [0, 0, 0, 0, 0, 0, 0], "Ti from the precursor alone": [0, 0, 0, 0, 0, 0, 0], "at_400_°C_where_the_cycles_give_no_growth": {"left_on_each_nm2": {"TiNCl3*": 1.9, "Ti(NH)Cl3*": 0.33, "TiNCl2*": 0.28, "Cl*": 0.06}, "most_limiting_step": "TiNCl* → TiN* + Cl*, in the dose and purge of NH3. Its barrier on the bare face is 1.17 eV. Made ten times faster both ways, it raises the growth a few cycles later from 0.00075 to 0.007, the most of 26 tried that pile up no residue. Over the last 20 of 200 more cycles the mean growth is 0.007 with that haste, and 0.00075 without."}}, "RPBE": {"outcomes": {"50 to 650 °C": "no growth of TiN"}, "°C": [100, 150, 200, 250, 300, 350, 400], "Ti in a cycle": [0, 0, 0, 0, 0, 0, 0], "N in a cycle": [0, 0, 0, 0, 0, 0, 0], "Ti from the precursor alone": [0, 0, 0, 0, 0, 0, 0], "at_400_°C_where_the_cycles_give_no_growth": {"left_on_each_nm2": {"Cl*": 2.5, "TiNCl3*": 0.38, "NH*": 0.12}, "most_limiting_step": "The face is still slowly filling with Cl, of which the doses remove less than they bring."}}, "rev-vdW-DF2, if every adsorbate crowds every other": {"50 to 475 °C": "no growth of TiN", "500 to 600 °C": "self-limited growth", "625 to 650 °C": "no growth of TiN"}, "rev-vdW-DF2, if a metal atom can join or leave the film with one halogen, as at a kink": {"50 to 300 °C": "no growth of TiN", "325 to 600 °C": "self-limited growth", "625 to 650 °C": "no growth of TiN"}}, "one_simulated_cycle": {"about": "Cycle 5 of rev-vdW-DF2's simulation at 450 °C, on each nm². Only the largest amounts are given.", "doses": [{"dose": "TiCl4", "gases_given_off_less_taken_up": {"TiCl4(g)": -1.4, "TiCl3(g)": 1.2, "HCl(g)": 0.21}, "left_after_its_purge": {"TiNCl3*": 2.2, "TiCl4*": 0.21, "Cl*": 0.1}, "change_in_solids": {}}, {"dose": "H2", "gases_given_off_less_taken_up": {"HCl(g)": 1.1, "H2(g)": -0.98, "NH3(g)": 0.14}, "left_after_its_purge": {"TiNCl2*": 0.95, "TiNCl3*": 0.71, "Ti(NH)Cl3*": 0.37, "TiCl4*": 0.35}, "change_in_solids": {"TiN(s)": 0.092}}, {"dose": "NH3", "gases_given_off_less_taken_up": {"HCl(g)": 0.61, "NH3(g)": -0.39, "H2(g)": 0.36, "N2(g)": 0.024, "NHNH(g)": 0.008}, "left_after_its_purge": {"TiNCl3*": 1.1, "TiNCl2*": 0.99, "Ti(NH)Cl3*": 0.2}, "change_in_solids": {"TiN(s)": 0.089}}]}, "simulated_window_up_to_400_°C": {"rev-vdW-DF2": "none", "r²SCAN+rVV10": "none", "optB88-vdW": "none", "RPBE": "none", "agreement": "No functional has one.", "rev-vdW-DF2, if every adsorbate crowds every other": "none", "rev-vdW-DF2, if the steps whose tops weren't found have no barrier": "none", "rev-vdW-DF2, if a metal atom can join or leave the film with one halogen, as at a kink": "325 to 400 °C"}}